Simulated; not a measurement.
{"formula": "LiTlSeO4", "space_group": "P6_3", "property": "orbital make-up of the electronic states", "method": {"name": "r²SCAN, with Löwdin's projections of the states", "program": "our DFT code", "known_error": "In our tests on 61 crystals, our DFT code and VASP agreed within 0.05 eV on a centre and 1 point on a share nine times in ten, but another choice of orbitals often changes a share by 10 to 60% of itself, and typically moves a centre by 0.1 eV, or by 0.3 for an early metal's d and 0.7 for a metal's p."}, "notes": ["Our DFT code projects the states on free atoms' orbitals, made orthogonal by Löwdin's method, and our own script averages over energy, so counts and shares are approximate.", "A shell's centre is the mean energy of the middle 80% of its filled states, over all its element's atoms, and its marks are the means around their 10% and 90% points. Its count includes its share of the bonds, so a formally empty shell has one too.", "What a shell has below the lowest energy that is counted, as in the 2s bands of N, O and F, is left out, so its count can be short.", "Energies are from the valence-band top, and states are counted down to −12 eV, or −17 for Tl 6s. A shell may have gaps between its marks, so its centre is a mean and needn't be a level. Weight in a distant band can pull a mark far out, and the centre too.", "The shares of the highest filled and the lowest empty state are means over any states that are degenerate with them. Those within 0.3 eV can differ, since a flatter band nearby can outweigh that state.", "The rest of the states lies in shells that aren't named, such as most elements' outer s, or in no orbital, as between the atoms. Most metals' empty p shells aren't projected on, so their neighbours' counts and shares take in part of that weight.", "These states are calculated without spin–orbit coupling, which would split Se 4p and Tl 6p.", "The remaining notes are on the crystal's structure and ground state.", "The gap in r²SCAN is typically 20 to 30% too narrow, by our tests.", "With spin–orbit coupling a gap in r²SCAN is usually too narrow, so it needn't be nearer the real one than the gap without."], "structure": {"cell": {"a": 5.365, "c": 9.21}, "sites": [["Li", "2b", "1/3", "2/3", 0], ["Tl", "2a", 0, 0, 0.1692], ["Se", "2b", "1/3", "2/3", 0.3888], ["O", "2b", "1/3", "2/3", 0.2104], ["O", "6c", 0.0365, 0.653, 0.4466]], "relaxed_in": "r²SCAN", "starting_structure": "a calculated one from the Open Quantum Materials Database"}, "values": {"filled_shells": {"Tl 6s": {"electrons_per_atom": 1.9, "centre_eV": -2.09, "lower_mark_eV": -4.1, "upper_mark_eV": -0.1}, "Tl 6p": {"electrons_per_atom": 0.5, "centre_eV": -2.51, "lower_mark_eV": -6.3, "upper_mark_eV": -1.0}, "Se 4p": {"electrons_per_atom": 1.4, "centre_eV": -5.45, "lower_mark_eV": -5.7, "upper_mark_eV": -4.1}, "O 2p": {"electrons_per_atom": 4.9, "centre_eV": -2.29, "lower_mark_eV": -5.8, "upper_mark_eV": -0.5}}, "shares_within_0.3_eV_of_the_valence_band_top_percent": {"O 2p": 66, "Tl 6s": 31, "Tl 6p": 1, "the rest": 2}, "shares_within_0.3_eV_of_the_conduction_band_bottom_percent": {"Tl 6p": 52, "O 2p": 20, "Tl 6s": 1, "the rest": 26}, "shares_of_the_highest_filled_state_percent": {"O 2p": 60, "Tl 6s": 38, "Tl 6p": 1, "the rest": 1}, "shares_of_the_lowest_empty_state_percent": {"Tl 6p": 59, "O 2p": 17, "the rest": 24}}, "ground_state": {"method": "r²SCAN", "program": "our DFT code", "energy_above_hull_meV_per_atom": 3, "magnetic_order": "none"}, "run_times": {"this_property": ["Our DFT code, r²SCAN single point with density of states (14 atoms, 108 k-points, 864-point k-mesh for the density of states): 11 s on 16 vCPUs (AMD EPYC)."]}}